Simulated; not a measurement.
{"formula": "Ca3Ag8Zn", "space_group": "R3m", "property": "orbital make-up of the electronic states", "method": {"name": "r²SCAN, with Löwdin's projections of the states", "program": "our DFT code", "known_error": "In our tests on 61 crystals, our DFT code and VASP agreed within 0.05 eV on a centre and 1 point on a share nine times in ten, but another choice of orbitals often changes a share by 10 to 60% of itself, and typically moves a centre by 0.1 eV, or by 0.3 for an early metal's d and 0.7 for a metal's p."}, "notes": ["Our DFT code projects the states on free atoms' orbitals, made orthogonal by Löwdin's method, and our own script averages over energy, so counts and shares are approximate.", "A shell's centre is the mean energy of the middle 80% of its filled states, over all its element's atoms, and its marks are the means around their 10% and 90% points. Its count includes its share of the bonds, so a formally empty shell has one too.", "In our tests against measurement (in arXiv:1505.05245 and arXiv:2007.11150), r²SCAN put the d states of Zn and Cd 1.6 to 3.2 eV too high.", "Energies are from the Fermi level, and states are counted down to −12 eV, or −17 for Zn 3d. A shell may have gaps between its marks, so its centre is a mean and needn't be a level. Weight in a distant band can pull a mark far out, and the centre too.", "Densities of states are of both spins, and are converged to about 5%, except beside narrow peaks and in dips. Those at the Fermi level are averaged over about 0.1 eV, so beside a steep edge they take in its tail.", "The empty d shell of Ca is projected on for the shares, and not for the counts.", "The d shell of Ca is wide enough to take in part of the neighbours' states, so its weight at the Fermi level can be too high."], "caution": "Some of these results are doubtful; see the notes after them.", "structure": {"cell": {"a": 5.626, "c": 27.561}, "sites": [["Ca", "3a", 0, 0, 0], ["Ca", "3a", 0, 0, 0.1303], ["Ca", "3a", 0, 0, 0.5203], ["Ag", "3a", 0, 0, 0.3192], ["Ag", "3a", 0, 0, 0.8198], ["Ag", "9b", 0.1667, 0.8333, 0.4022], ["Ag", "9b", 0.1679, 0.8321, 0.9034], ["Zn", "3a", 0, 0, 0.6453]], "relaxed_in": "r²SCAN", "starting_structure": "a calculated one from the Alexandria database"}, "values": {"filled_shells": {"Ag 4d": {"electrons_per_atom": 9.9, "centre_eV": -5.06, "lower_mark_eV": -6.1, "upper_mark_eV": -4.0}, "Zn 3d": {"electrons_per_atom": 10.0, "centre_eV": -7.32, "lower_mark_eV": -7.4, "upper_mark_eV": -7.3}}, "states_at_the_fermi_level_per_eV_per_atom": 0.45, "mean_states_per_eV_per_atom_in_ranges_from_the_fermi_level": {"−1.5 to 0 eV": 0.32, "−0.3 to 0 eV": 0.39, "0 to 0.3 eV": 0.52, "0 to 1.5 eV": 0.46}, "shares_at_the_fermi_level_percent": {"Ca 3d": 30, "Ag 4d": 7, "the rest": 63}, "states_at_the_fermi_level_per_eV_per_atom_of_its_element": {"Ca 3d": 0.53, "Ag 4d": 0.049, "Zn 3d": 0.003}}, "ground_state": {"method": "r²SCAN", "program": "our DFT code", "energy_above_hull_meV_per_atom": 66, "magnetic_order": "none"}, "notes_on_the_results": {"notes": ["Within 1.5 eV of the Fermi level the density of states, per eV and atom and averaged over about 0.1 eV, is highest (0.52) at +0.20 eV. Within 1.5 eV of the Fermi level it is lowest (0.21) at the lower end of that range.", "The rest of the states lies in shells that aren't named, such as most elements' outer s, or in no orbital, as between the atoms. At the Fermi level it is so large that the named shells are a poor description. Most metals' empty p shells aren't projected on, so their neighbours' counts and shares take in part of that weight."]}, "run_times": {"this_property": ["Our DFT code, r²SCAN single point with density of states, 2 runs (12 atoms, 8×8×8 k-mesh, 14×14×14 k-mesh for the density of states): 74 to 85 s each on 16 vCPUs (AMD EPYC).", "Of these, the runs added for the analysis of the shells (methods run: r²SCAN) used 23 vCPU-minutes.", "Of these, the runs added for the analysis of the Fermi level (methods run: r²SCAN) used 20 vCPU-minutes.", "A calculation may also rest on runs that weren't added for it."]}}